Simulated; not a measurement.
{"material": "amorphous SiO₂/largely crystalline HfO₂ with an oxide layer of 50% Ca and 50% Sm", "family": "dipole layers between amorphous silica and largely crystalline hafnia", "design": {"dopant": "Sm", "codopant": "Ca", "share": 50}, "added_cations_1e14_per_cm2": {"Ca": 3.63, "Sm": 3.63}, "method": "Learned potentials made this structure. NEP89 quenched the two films, and PET-MAD relaxed them, and then, with every mass set to 25 u, melted the middle of the stack at 5000 K, held it at 3200 K for 4.5 ps, cooled it to 1400 K in 9 ps and then to 100 K, and relaxed it. r²SCAN in our DFT code at 500 eV (PAW, Γ point, dipole correction) then relaxed it for up to 12 steps, towards 0.12 eV/Å. Atoms tagged 0 stayed where the potentials put them, and those tagged 2 moved as one body. The undoped stacks' and crystalline oxides' values were calculated beforehand in our DFT code, with the same PAW files. A threshold shift is the vacuum step of a blank, which is the same stack with a layer of HfO₂, less this stack's. The learned potential is poor for open 4f shells, so it melted Y in place of Sm, and only the DFT relaxation tells the two apart. There Sm is trivalent, with its 4f electrons held in the core, so their levels are left out of the gap.", "check_against_measurements": "This method missed its check: for six elements, differences between mean shifts were 0.32 V off, where 0.25 was allowed and predicting no change gives 0.44. That supports a large change's direction, and not its size. The other quantities are unchecked. No measured shift was compared for Ca. No measured shift was compared for Sm.", "limits": "There is no silicon channel, gate metal or fixed charge, and the layer was put at the interface by hand. The potentials have no explicit long-range electrostatics. PET-MAD's energies favour large dipoles more than r²SCAN's do, so it probably exaggerates differences between layers. The slab's free faces can set its gap. The melt's height is fixed by an assumed volume for each oxide, which the added thickness mostly repeats.", "note": "This is one small glass. Its step scatters from glass to glass by 0.6 to 1.2 V, depending on the layer, so only the mean of many is a prediction. A state's shares are as our DFT code divides it among the atoms, and another division would give other shares.", "caution": "Some of these results are doubtful; see the notes after them.", "zero_of_the_shifts": "The blank only adds HfO₂ to HfO₂, which should shift nothing, yet its vacuum step lies 0.26 ± 0.05 V from that of the stack with no layer, for an unknown cause. So the zero of these shifts is unsure by about that much, and those from the blank were mostly more negative than the measured ones.", "threshold_shift_of_all_cells_V": {"mean": -0.645, "standard_error": 0.078, "cells": 128, "mean_from_the_stack_with_no_layer": -0.38}, "r2SCAN": {"vacuum_step_hafnia_less_silica_eV": -1.301, "slab_gap_eV": 3.92, "highest_filled_state_shares": {"O": 0.94, "Si": 0.05, "Hf": 0.0, "Ca": 0.0, "Sm": 0.01}, "lowest_empty_state_shares": {"O": 0.52, "Si": 0.03, "Hf": 0.09, "Ca": 0.08, "Sm": 0.28}, "threshold_shift_V": -0.219, "largest_force_left_eV_per_angstrom": 0.208, "dopants": {"Ca": {"effective_coordination_number": 5.0, "oxygen_bond_angstrom": 2.313, "share_of_its_oxygens_on_Si": 0.32, "share_of_its_oxygens_on_Hf": 0.84}, "Sm": {"effective_coordination_number": 5.74, "oxygen_bond_angstrom": 2.331, "share_of_its_oxygens_on_Si": 0.53, "share_of_its_oxygens_on_Hf": 0.63}}, "Si_O_Si_bridges": 41, "oxygens_on_one_Si": 14, "O_O_bonds": 0}, "structure_from_the_learned_potentials": {"cell_angstrom": [10.5, 10.5, 29.0], "elements": "O Si O Si O O O Si O O Si Si O O Si Si O Si O Si O O O O O O Si O O Si Si O Si O O O O O O O O O Si O Si Si Si Si O O O O O O O O Si Si O O O O Si Si O O Si O O O O Si O O Hf O Hf O O O O O O O Hf Hf O Hf O O O O O O O O O O O Hf O Hf O O O Hf Hf O Hf O Hf O O O O Hf O O O O O Hf Hf Hf O Hf O Hf O O O O O Hf Hf O Hf Hf Hf O Hf O Hf O Ca Sm Sm Ca O O Sm O O O O Ca O Ca O O Sm O", "tags": "100110101110011100010110001110011100100000011001011110001000101100111110121121111111111222122111222222212111222122212121222111112221211222211122111111111111111111", "positions_angstrom": [[5.514, 0.589, 11.46], [8.084, 5.656, 6.66], [2.458, 1.23, 7.856], [0.464, 1.341, 12.242], [4.333, 6.245, 9.981], [4.621, 7.228, 5.565], [2.44, 2.698, 9.917], [8.967, 0.831, 7.244], [3.844, 9.225, 10.744], [6.514, 8.788, 10.852], [2.708, 3.15, 11.431], [7.81, 8.662, 6.861], [7.625, 8.585, 8.494], [8.257, 6.888, 10.514], [2.845, 8.294, 11.701], [7.89, 8.4, 10.068], [8.011, 5.58, 8.288], [2.859, 3.557, 5.827], [8.404, 7.239, 6.333], [9.313, 4.441, 14.425], [5.014, 1.647, 7.303], [0.579, 0.463, 10.884], [9.683, 2.329, 11.949], [6.356, 9.006, 6.229], [0.539, 3.223, 8.024], [4.599, 8.04, 8.028], [5.699, 2.2, 11.167], [8.998, 4.416, 10.446], [9.148, 6.001, 14.847], [5.016, 5.669, 5.979], [3.93, 6.607, 8.454], [9.146, 9.331, 10.473], [1.274, 7.382, 9.302], [2.396, 4.663, 11.624], [9.648, 1.973, 6.296], [4.716, 5.544, 7.557], [0.267, 0.63, 13.695], [10.43, 6.488, 9.012], [6.643, 5.344, 5.895], [5.637, 10.237, 8.818], [2.336, 6.854, 8.212], [2.965, 3.714, 7.438], [6.07, 1.26, 8.45], [7.076, 2.808, 11.752], [5.308, 9.777, 10.391], [10.417, 3.417, 6.506], [4.815, 8.59, 6.499], [8.615, 9.211, 15.425], [9.85, 0.458, 8.539], [3.269, 10.252, 14.556], [0.331, 4.035, 14.007], [1.768, 9.151, 12.517], [1.918, 7.303, 10.783], [3.967, 4.629, 5.232], [7.546, 1.38, 7.802], [0.984, 8.976, 9.104], [1.743, 4.134, 14.817], [3.644, 0.997, 6.714], [3.87, 9.921, 6.284], [9.304, 4.615, 6.275], [4.4, 3.032, 11.7], [1.226, 3.705, 5.523], [9.004, 5.802, 9.555], [8.586, 3.479, 11.716], [8.76, 9.914, 6.456], [3.258, 1.998, 5.467], [10.42, 10.047, 9.737], [10.036, 8.718, 14.844], [5.863, 2.359, 9.588], [8.752, 3.5, 15.62], [1.882, 2.719, 15.63], [2.073, 2.758, 8.391], [1.566, 10.45, 16.511], [3.247, 9.402, 21.946], [3.44, 1.214, 15.966], [8.978, 0.175, 19.297], [1.495, 8.288, 22.232], [0.028, 8.219, 17.84], [1.719, 7.671, 15.388], [5.064, 0.067, 16.51], [6.715, 8.504, 18.329], [7.163, 5.275, 18.66], [4.323, 4.768, 16.96], [1.657, 8.121, 20.048], [3.182, 1.462, 19.663], [3.248, 6.8, 19.672], [3.64, 10.198, 18.746], [10.246, 0.375, 23.335], [8.494, 4.473, 23.761], [4.993, 4.472, 23.768], [4.946, 8.096, 20.082], [8.497, 1.667, 23.71], [1.498, 9.727, 23.758], [1.919, 5.472, 19.16], [4.909, 5.605, 19.68], [8.498, 7.809, 19.969], [10.245, 9.403, 21.945], [8.494, 9.725, 23.76], [4.995, 6.916, 23.711], [3.247, 5.622, 23.337], [10.242, 1.626, 21.75], [3.247, 0.372, 23.337], [1.492, 6.917, 23.703], [8.768, 3.169, 19.858], [1.491, 1.668, 23.707], [10.186, 1.677, 19.653], [1.468, 9.473, 14.413], [10.281, 2.61, 17.809], [6.746, 0.373, 23.337], [3.248, 4.153, 21.946], [8.494, 3.037, 22.235], [1.3, 0.371, 19.427], [6.741, 4.154, 21.947], [3.247, 1.626, 21.755], [4.996, 9.724, 23.764], [10.454, 6.905, 16.167], [6.74, 6.876, 21.755], [8.379, 7.874, 16.423], [6.743, 9.404, 21.945], [1.558, 2.791, 20.022], [10.245, 6.875, 21.75], [8.494, 8.288, 22.234], [6.744, 5.622, 23.339], [1.769, 9.343, 18.272], [4.778, 2.76, 20.029], [8.652, 9.075, 18.299], [6.733, 3.12, 17.376], [4.937, 8.989, 17.602], [1.498, 4.475, 23.76], [3.247, 6.876, 21.753], [4.999, 1.667, 23.713], [4.717, 1.971, 14.716], [8.497, 6.914, 23.704], [5.325, 3.997, 18.496], [6.596, 6.916, 19.7], [10.246, 4.151, 21.945], [4.995, 8.286, 22.236], [1.497, 3.037, 22.233], [10.246, 5.623, 23.334], [8.445, 4.376, 13.063], [8.544, 3.884, 17.907], [3.375, 2.331, 17.844], [4.994, 3.036, 22.237], [6.744, 1.628, 21.753], [5.865, 3.668, 15.257], [1.704, 3.837, 17.833], [6.949, 7.032, 14.787], [10.255, 1.546, 15.794], [8.728, 10.398, 16.502], [1.401, 5.23, 16.044], [4.271, 5.555, 12.039], [5.277, 7.77, 15.983], [7.408, 9.194, 14.357], [1.891, 2.131, 12.382], [3.768, 7.509, 12.779], [5.427, 10.401, 14.065], [9.801, 5.475, 17.629], [10.432, 6.485, 19.596], [3.221, 7.793, 17.812], [3.069, 4.707, 14.166], [3.602, 6.39, 15.543], [5.606, 5.606, 14.083]]}, "structure_after_r2SCAN": {"cell_angstrom": [10.5, 10.5, 29.0], "elements": "O Si O Si O O O Si O O Si Si O O Si Si O Si O Si O O O O O O Si O O Si Si O Si O O O O O O O O O Si O Si Si Si Si O O O O O O O O Si Si O O O O Si Si O O Si O O O O Si O O Hf O Hf O O O O O O O Hf Hf O Hf O O O O O O O O O O O Hf O Hf O O O Hf Hf O Hf O Hf O O O O Hf O O O O O Hf Hf Hf O Hf O Hf O O O O O Hf Hf O Hf Hf Hf O Hf O Hf O Ca Sm Sm Ca O O Sm O O O O Ca O Ca O O Sm O", "tags": "100110101110011100010110001110011100100000011001011110001000101100111110121121111111111222122111222222212111222122212121222111112221211222211122111111111111111111", "positions_angstrom": [[5.586, 0.636, 11.448], [8.084, 5.656, 6.66], [2.458, 1.23, 7.856], [0.46, 1.49, 12.183], [4.377, 6.314, 9.962], [4.621, 7.228, 5.565], [2.476, 2.683, 9.895], [8.967, 0.831, 7.244], [3.878, 9.278, 10.687], [6.552, 8.824, 10.876], [2.745, 3.237, 11.363], [7.81, 8.662, 6.861], [7.625, 8.585, 8.494], [8.254, 6.91, 10.512], [2.891, 8.401, 11.691], [7.91, 8.428, 10.061], [8.011, 5.58, 8.288], [2.859, 3.557, 5.827], [8.404, 7.239, 6.333], [9.508, 4.847, 14.26], [5.014, 1.647, 7.303], [0.547, 0.547, 10.868], [9.642, 2.428, 11.934], [6.356, 9.006, 6.229], [0.539, 3.223, 8.024], [4.599, 8.04, 8.028], [5.721, 2.248, 11.155], [8.991, 4.456, 10.424], [9.375, 6.421, 14.588], [5.016, 5.669, 5.979], [3.93, 6.607, 8.454], [9.171, 9.339, 10.477], [1.286, 7.389, 9.321], [2.481, 4.761, 11.49], [9.648, 1.973, 6.296], [4.716, 5.544, 7.557], [0.305, 0.891, 13.678], [10.43, 6.488, 9.012], [6.643, 5.344, 5.895], [5.637, 10.237, 8.818], [2.336, 6.854, 8.212], [2.965, 3.714, 7.438], [6.07, 1.26, 8.45], [7.044, 2.942, 11.796], [5.347, 9.812, 10.399], [10.417, 3.417, 6.506], [4.815, 8.59, 6.499], [8.89, 9.694, 15.166], [9.85, 0.458, 8.539], [3.471, 10.818, 14.358], [0.478, 4.404, 13.743], [1.907, 9.366, 12.49], [1.932, 7.391, 10.813], [3.967, 4.629, 5.232], [7.546, 1.38, 7.802], [0.984, 8.976, 9.104], [1.867, 4.581, 14.587], [3.644, 0.997, 6.714], [3.87, 9.921, 6.284], [9.304, 4.615, 6.275], [4.405, 3.044, 11.651], [1.226, 3.705, 5.523], [9.003, 5.833, 9.54], [8.567, 3.586, 11.718], [8.76, 9.914, 6.456], [3.258, 1.998, 5.467], [10.438, 10.068, 9.738], [10.278, 9.063, 14.641], [5.923, 2.381, 9.58], [8.998, 3.972, 15.521], [2.071, 3.198, 15.422], [2.073, 2.758, 8.391], [1.793, 10.984, 16.346], [3.529, 10.052, 21.763], [3.682, 1.801, 15.75], [9.254, 0.773, 19.01], [1.777, 8.937, 22.048], [0.264, 8.765, 17.656], [1.957, 8.2, 15.384], [5.294, 0.643, 16.353], [6.979, 9.071, 18.094], [7.41, 5.882, 18.481], [4.284, 5.381, 17.041], [1.936, 8.737, 19.873], [3.443, 2.025, 19.48], [3.529, 7.385, 19.505], [3.899, 10.755, 18.572], [10.528, 1.024, 23.151], [8.776, 5.122, 23.577], [5.275, 5.121, 23.585], [5.228, 8.724, 19.89], [8.779, 2.316, 23.526], [1.779, 10.376, 23.575], [2.136, 6.095, 19.115], [5.204, 6.219, 19.585], [8.758, 8.449, 19.785], [10.526, 10.052, 21.762], [8.776, 10.374, 23.577], [5.276, 7.564, 23.528], [3.528, 6.272, 23.153], [10.524, 2.274, 21.567], [3.529, 1.021, 23.154], [1.774, 7.566, 23.52], [9.03, 3.759, 19.727], [1.773, 2.317, 23.524], [10.471, 2.245, 19.482], [1.705, 9.926, 14.354], [10.514, 3.172, 17.668], [7.027, 1.022, 23.154], [3.53, 4.802, 21.762], [8.775, 3.686, 22.051], [1.573, 0.951, 19.246], [7.023, 4.803, 21.764], [3.529, 2.275, 21.571], [5.278, 10.373, 23.581], [10.644, 7.397, 15.987], [7.022, 7.526, 21.572], [8.58, 8.371, 16.182], [7.024, 10.053, 21.761], [1.834, 3.37, 19.844], [10.527, 7.524, 21.567], [8.776, 8.937, 22.051], [7.026, 6.271, 23.155], [2.03, 9.898, 18.104], [5.024, 3.383, 19.832], [8.918, 9.645, 18.067], [6.967, 3.723, 17.228], [5.187, 9.556, 17.418], [1.78, 5.124, 23.577], [3.528, 7.525, 21.57], [5.28, 2.316, 23.53], [5.029, 2.494, 14.541], [8.778, 7.563, 23.521], [5.567, 4.629, 18.354], [6.871, 7.539, 19.529], [10.528, 4.8, 21.762], [5.277, 8.935, 22.052], [1.779, 3.686, 22.05], [10.528, 6.272, 23.15], [8.464, 4.547, 13.037], [8.795, 4.451, 17.803], [3.617, 2.82, 17.637], [5.276, 3.685, 22.054], [7.026, 2.277, 21.57], [6.548, 3.924, 14.992], [2.009, 4.467, 17.679], [7.216, 7.509, 14.443], [10.515, 2.031, 15.712], [9.002, 10.884, 16.24], [1.486, 5.714, 15.737], [4.446, 5.618, 12.033], [5.528, 8.435, 15.662], [7.72, 9.755, 14.067], [1.873, 2.284, 12.321], [3.842, 7.646, 12.769], [5.659, 10.766, 14.068], [10.035, 6.037, 17.489], [10.684, 7.118, 19.437], [3.506, 8.362, 17.646], [3.219, 5.102, 13.97], [3.849, 6.881, 15.332], [5.824, 5.908, 14.119]]}, "notes_on_the_results": {"known_limit": "Where our DFT code holds a lanthanide's 4f shell in the core, it uses pslibrary's PAW files with an added f projector. That projector was set by agreement with VASP, so a repeat in VASP isn't wholly independent. "}, "run_times": ["melt and quench of 2 cells with the learned potential PET-MAD, 64 runs (162 atoms): 2,143 to 5,808 s each on 4 vCPUs (AMD EPYC, Intel Xeon).", "r²SCAN relaxation in our DFT code, 128 runs (162 atoms): 126 to 911 s each on 16 vCPUs (AMD EPYC, Intel Xeon).", "HSE06 single point in our DFT code, 4 runs (162 atoms): 661 to 1,191 s each on 16 vCPUs (AMD EPYC, Intel Xeon)."]}